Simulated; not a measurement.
{"formula": "V5Ni4Pd", "space_group": "P4/mmm", "property": "relaxed structure and formation energy", "method": {"name": "r²SCAN", "program": "dft", "known_error": "On magnetic metals in our tests, it missed measured formation enthalpies by 0.08 eV per atom and volumes by 2% on average. Its competing phases and elements may have used any of our builds. Put on one zero, their energies agreed within 0.13 meV per atom in nine of ten, but about one magnetic run in fifty ended in another state."}, "notes": ["A learned potential took the relaxation's first steps, and DFT finished it. No distortion of lower symmetry was looked for, except any that an order of spins or orbitals brings, so the crystal may be unstable against one.", "The hull is built from a list of measured and predicted phases of these elements, in the same method. Most of those were relaxed by a learned potential and then loosely by DFT, which in a few left the potential's cell as it was.", "In our tests the cohesive energies of 22 transition metals missed by 0.4 eV per atom on average, and a compound carries its elements' errors in proportion.", "The states at the Fermi level are averaged over about 0.1 eV.", "A label such as V1 counts that element's sites, in the structure's order.", "The formation energy is relative to bcc V, ferromagnetic fcc Ni and fcc Pd (ferromagnetic in r²SCAN, unlike the real metal; the moments lower that metal by about 10 meV per Pd atom).", "Our list of phases has no other structure of this formula, so none was compared."], "caution": "Some of these results are doubtful; see the notes after them.", "values": {"formation_energy_eV_per_atom": -0.167, "energy_above_hull_meV_per_atom": 51, "cohesive_energy_eV_per_atom": 4.77, "band_gap_eV": 0.0, "states_at_fermi_level_per_eV_per_atom": 0.81, "unenhanced_sommerfeld_coefficient_mJ_per_K2_per_mol_of_atoms": 1.92, "density_g_per_cm3": 8.12, "volume_Å3_per_atom": 12.18, "magnetic_order": "antiferromagnetic", "kind_of_order_is_decided_in_this_method": true, "net_moment_μB_per_formula_unit": 0.0, "dimensions_of_bonding": 3, "is_polar": false, "nearest_neighbours_Å": {"V–Ni": 2.55, "Ni–Ni": 2.56, "Pd–Pd": 2.56, "V–V": 2.56}, "neighbours": {"V1": "4 V at 2.56 Å and 8 Ni at 2.57 Å [cuboctahedron]", "V2": "4 V at 2.56 Å and 8 Ni (4 at 2.56 and 4 at 2.57 Å) [cuboctahedron]", "V3": "4 Ni at 2.55 Å, 4 V at 2.56 Å and 4 Pd at 2.73 Å [cuboctahedron]", "Ni1": "4 Ni at 2.56 Å and 8 V (4 at 2.56 and 4 at 2.57 Å) [cuboctahedron]", "Ni2": "8 V (4 at 2.55 and 4 at 2.57 Å) and 4 Ni at 2.56 Å [cuboctahedron]", "Pd": "4 Pd at 2.56 Å and 8 V at 2.73 Å [cuboctahedron]"}, "shortest_distances_of_other_pairs_Å": {"Ni–Pd": 3.84}, "lowest_mixture_of_other_formulas": [{"formula": "V3Ni2", "space_group": "P2/m", "share_of_atoms": 0.625, "formation_energy_eV_per_atom": -0.192, "structure_is_from": "the Materials Project"}, {"formula": "VNi2", "space_group": "Immm", "share_of_atoms": 0.225, "formation_energy_eV_per_atom": -0.226, "structure_is_from": "the Materials Project"}, {"formula": "VPd2", "space_group": "Immm", "share_of_atoms": 0.15, "formation_energy_eV_per_atom": -0.314, "structure_is_from": "the Materials Project"}], "energy_above_that_mixture_meV_per_atom": 51}, "structure": {"cell": {"a": 2.559, "c": 18.605}, "sites": [["V", "1a", 0, 0, 0], ["V", "2g", 0, 0, 0.1953], ["V", "2g", 0, 0, 0.3902], ["Ni", "2h", 0.5, 0.5, 0.0978], ["Ni", "2h", 0.5, 0.5, 0.2937], ["Pd", "1d", 0.5, 0.5, 0.5]], "relaxed_in": "r²SCAN", "before_relaxation": {"source": "a calculated one from the Alexandria database", "space_group": "P4/mmm", "cell": {"a": 2.57, "c": 18.787}, "sites": [["V", "1a", 0, 0, 0], ["V", "2g", 0, 0, 0.1956], ["V", "2g", 0, 0, 0.3909], ["Ni", "2h", 0.5, 0.5, 0.0979], ["Ni", "2h", 0.5, 0.5, 0.2941], ["Pd", "1d", 0.5, 0.5, 0.5]]}}, "notes_on_the_results": {"notes": ["DFT often gives a metal weak moments that the real one lacks, so this one's may not be real."]}, "run_times": {"relaxation_and_ground_state": ["The learned potential PET-OMat, first guess at the structure, which DFT may not use (10 atoms): 10 s on 4 vCPUs (AMD EPYC).", "r²SCAN single point, 22 runs: from 9 s (10 atoms, 256 k-points, light settings) to 2.2 min (20 atoms, 128 k-points, spin-polarised, light settings) on 4 vCPUs (AMD EPYC), summing to 12 min.", "r²SCAN single point, 21 runs (spin-polarised): from 13 s (20 atoms, 169 k-points, light settings) to 2.0 min (20 atoms, 162 k-points, light settings) on 16 vCPUs (AMD EPYC), summing to 12 min.", "r²SCAN relaxation, 8 runs: from 13 s (10 atoms, 784 k-points, 4 steps) to 71 s (20 atoms, 162 k-points, spin-polarised, 6 steps) on 16 vCPUs (AMD EPYC), summing to 5.2 min.", "r²SCAN single point with band energies (20 atoms, 392 k-points, bands at 124 k-points, spin-polarised): 68 s on 16 vCPUs (AMD EPYC).", "Together these used 5.7 vCPU-hours."]}}